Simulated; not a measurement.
{"formula": "Cu2ZnSnSeS3", "space_group": "P1", "property": "Seebeck coefficient against doping and temperature", "of": {"carriers": "electrons"}, "method": {"name": "Boltzmann equation at a constant relaxation time, on r²SCAN's bands with spin–orbit coupling", "program": "The DFT code and BoltzTraP2 26.3.1", "known_error": "In our tests on 18 doped crystals with gaps under 1 eV in r²SCAN, it missed 76 measured coefficients by 24 μV/K in the median, and nine in ten by under 100."}, "notes": ["BoltzTraP2 interpolated the bands from 684 k-points that symmetry leaves distinct, and misses further points near the edges by about 2 meV.", "The undoped values hang on the gap, and the coefficient above all on the assumption that electrons and holes have the same relaxation time. At 300 K they hold only for a perfect crystal, since a real one's defects can outnumber so few carriers.", "Each mass is that of one parabolic band with as many electrons and the same conductivity or Seebeck coefficient. Those are of the electrons alone, and count the undoped crystal's own among them.", "The values without an axis are for grains of all orientations side by side. In so low a symmetry the axes are the conductivity's principal ones, which are found anew at each doping and temperature.", "While one sign of carrier conducts, the coefficient depends on how the relaxation time changes with energy, and not on its length. The second set of values has scattering in proportion to the density of states, which in doped crystals missed measurements by more, nearly always falling short, and sometimes had the wrong sign.", "Doping only moves the Fermi level in the static crystal's bands, which is crude at 10²¹ per cm³. Phonon drag and polarons are left out, and whether the crystal can be so doped or so heated isn't calculated.", "The remaining notes are on the crystal's structure and ground state.", "r²SCAN puts Cu's and Ag's filled d levels too high, so such a compound's gap is typically 0.6 to 1.1 eV too narrow, and can close."], "caution": "Some of these results are doubtful; see the notes after them.", "values": {"net_doping_per_cm3": [1e+18, 1e+19, 1e+20, 1e+21], "seebeck_coefficient_microvolt_per_K": {"300 K": [-214, -77, -48, null], "600 K": [-269, -151, -94, null], "900 K": [-154, -200, -141, null]}, "seebeck_coefficient_with_scattering_by_density_of_states_microvolt_per_K": {"300 K": [-153, -28, 45, null], "600 K": [-223, -73, 33, null], "900 K": [-176, -114, 9, null]}, "seebeck_coefficient_by_axis_microvolt_per_K": {"best conducting": {"300 K": [-213, -77, -49, null], "600 K": [-261, -150, -99, null], "900 K": [-137, -200, -151, null]}, "second": {"300 K": [-213, -77, -51, null], "600 K": [-270, -152, -103, null], "900 K": [-166, -209, -152, null]}, "third": {"300 K": [-215, -78, -42, null], "600 K": [-277, -150, -78, null], "900 K": [-160, -191, -114, null]}}, "conductivity_over_relaxation_time_1e18_per_ohm_m_s": {"300 K": [0.22, 1.7, 8.8, null], "600 K": [0.22, 1.5, 8.2, null], "900 K": [0.7, 1.4, 7.2, null]}, "conductivity_over_relaxation_time_by_axis_1e18_per_ohm_m_s": {"best conducting": {"300 K": [0.24, 1.8, 9.4, null], "600 K": [0.24, 1.6, 8.8, null], "900 K": [0.75, 1.4, 7.8, null]}, "second": {"300 K": [0.22, 1.7, 8.9, null], "600 K": [0.22, 1.5, 8.5, null], "900 K": [0.69, 1.4, 7.6, null]}, "third": {"300 K": [0.21, 1.6, 8.1, null], "600 K": [0.21, 1.4, 7.3, null], "900 K": [0.65, 1.3, 6.1, null]}}, "undoped_seebeck_coefficient_microvolt_per_K": {"300 K": -450, "600 K": -210, "900 K": -134}, "undoped_seebeck_coefficient_with_scattering_by_density_of_states_microvolt_per_K": {"300 K": -615, "600 K": -290, "900 K": -185}, "undoped_seebeck_coefficient_by_axis_microvolt_per_K": {"best conducting": {"300 K": -329, "600 K": -171, "900 K": -114}, "second": {"300 K": -495, "600 K": -222, "900 K": -148}, "third": {"300 K": -560, "600 K": -244, "900 K": -145}}, "undoped_conductivity_over_relaxation_time_1e18_per_ohm_m_s": {"300 K": 0.00095, "600 K": 0.11, "900 K": 0.65}, "undoped_conductivity_over_relaxation_time_by_axis_1e18_per_ohm_m_s": {"best conducting": {"300 K": 0.0011, "600 K": 0.12, "900 K": 0.7}, "second": {"300 K": 0.00091, "600 K": 0.11, "900 K": 0.64}, "third": {"300 K": 0.00083, "600 K": 0.1, "900 K": 0.6}}, "undoped_carriers_of_each_sign_per_cm3": {"300 K": 3500000000000000.0, "600 K": 5.2e+17, "900 K": 4.2e+18}, "fermi_level_above_the_conduction_band_bottom_eV": {"300 K": [0.01, 0.13, 0.37, null], "600 K": [-0.04, 0.1, 0.34, null], "900 K": [-0.03, 0.05, 0.28, null]}, "conductivity_mass_in_electron_masses": {"300 K": [0.13, 0.16, 0.32, null], "600 K": [0.16, 0.19, 0.34, null], "900 K": [0.22, 0.24, 0.39, null]}, "seebeck_mass_in_electron_masses": {"300 K": [0.11, 0.12, 0.34, null], "600 K": [0.13, 0.14, 0.36, null], "900 K": [0.18, 0.2, 0.4, null]}, "highest_power_factor_over_relaxation_time_1e10_W_per_m_K2_s": {"300 K": 4.1, "600 K": 13, "900 K": 24}, "doping_at_that_power_factor_per_cm3": {"300 K": 3e+20, "600 K": 4e+20, "900 K": 5e+20}, "seebeck_coefficient_at_that_power_factor_microvolt_per_K": {"300 K": -46, "600 K": -78, "900 K": -102}, "with_a_coefficient_of_at_least_100_microvolt_per_K": {"highest_power_factor_over_relaxation_time_1e10_W_per_m_K2_s": {"300 K": 1.2, "600 K": 4.2}, "doping_at_that_power_factor_per_cm3": {"300 K": 3e+18, "600 K": 4e+19}, "seebeck_coefficient_at_that_power_factor_microvolt_per_K": {"300 K": -132, "600 K": -101}}, "gap_of_these_bands_eV": 0.37}, "structure": {"cell": {"a": 5.484, "b": 5.479, "c": 6.722, "alpha": 114.16, "beta": 114.22, "gamma": 89.84}, "sites": [["Cu", "1a", 0, 0, 0], ["Cu", "1a", 0.2061, 0.736, 0.4715], ["Zn", "1a", 0.4732, 0.5179, 0.9916], ["Sn", "1a", 0.7311, 0.2601, 0.4845], ["Se", "1a", 0.5979, 0.1151, 0.7468], ["S", "1a", 0.1143, 0.6496, 0.7428], ["S", "1a", 0.3364, 0.3847, 0.2277], ["S", "1a", 0.8604, 0.8702, 0.2272]], "relaxed_in": "r²SCAN", "starting_structure": "a calculated one from the Materials Project"}, "ground_state": {"method": "r²SCAN", "program": "dft", "energy_above_hull_meV_per_atom": 13, "magnetic_order": "none"}, "notes_on_the_results": {"notes": ["The undoped crystal's own electrons and holes change the coefficient by 10 μV/K or more up to 10¹⁸ per cm³ at 600 K and up to 10¹⁹ at 900 K, and the second set's often at heavier doping and lower temperature too. Those values hang on the gap, and on giving electrons and holes the same relaxation time. r²SCAN usually makes a gap too narrow. HSE06 gives these bands a gap of 1.16 eV.", "The bands have a gap of 0.37 eV, against a gap of 0.37 eV without spin–orbit coupling.", "Within 0.3 eV of their bottom, the conduction bands have minima at Γ (one valley).", "A null Seebeck coefficient at one doping is where the Fermi level would lie over 0.5 eV beyond the gap, which wasn't calculated.", "The highest power factor is sought among the dopings of 10¹⁷ to 10²¹ per cm³ that give the coefficient the carriers' own sign, and leave the Fermi level within 0.5 eV of the gap. At 600 and 900 K it is still rising at one of those limits. At 300 and 600 K its coefficient is under 100 μV/K in size, so the carriers' own conduction of heat would leave a poor thermoelectric."]}, "run_times": {"this_property": ["r²SCAN+SOC single point with band energies, 3 runs (8 atoms, 150 k-points): from 63 s (bands at 148 k-points) to 98 s (bands at 303 k-points) on 16 vCPUs (AMD EPYC), summing to 3.9 min.", "BoltzTraP2, band interpolation and Boltzmann transport (8 atoms, 12 bands, 684 irreducible k-points): 14 s on 4 vCPUs (Intel Xeon).", "BoltzTraP2, band interpolation and search for valleys (8 atoms, 12 bands, 684 irreducible k-points): 10 s on 4 vCPUs (Intel Xeon).", "Together these used 64 vCPU-minutes."]}}